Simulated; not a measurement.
{"formula": "Cs8HBr4Cl3", "space_group": "R-3m", "property": "electric field gradients and quadrupole couplings", "method": {"name": "r²SCAN+rVV10", "program": "dft", "known_error": "In our tests on 74 crystals, 83 quadrupole couplings of various elements lay typically 10% from the measured ones, and within 25% four times in five, though small ones can be far off."}, "notes": ["The gradients are for atoms at rest. Vzz is the tensor's principal value of largest size. A coupling is the size of eQVzz/h, for the isotope's tabulated quadrupole moment Q (Stone, IAEA, INDC(NDS)-0833, 2021). A site's number counts its element's sites in the structure's order.", "Our tests had no ²H.", "The remaining notes are on the crystal's structure and ground state.", "The gap in r²SCAN+rVV10 is typically 20 to 30% too narrow, by our tests."], "values": {"sites": {"Cs1": {"Vzz_1e21_V_per_m2": 0.025, "asymmetry": 0.0, "isotope": "133Cs", "quadrupole_coupling_size_MHz": 0.0021, "highest_NQR_line_MHz": 0.0004}, "Cs2": {"Vzz_1e21_V_per_m2": 1.35, "asymmetry": 0.0, "isotope": "133Cs", "quadrupole_coupling_size_MHz": 0.112, "highest_NQR_line_MHz": 0.024}, "H": {"Vzz_1e21_V_per_m2": -0.006, "asymmetry": 0.0, "isotope": "2H", "quadrupole_coupling_size_MHz": 0.0004, "highest_NQR_line_MHz": 0.0003}, "Br1": {"Vzz_1e21_V_per_m2": 0.67, "asymmetry": 0.0, "isotope": "79Br", "quadrupole_coupling_size_MHz": 5.02, "highest_NQR_line_MHz": 2.51}, "Br2": {"Vzz_1e21_V_per_m2": 0.79, "asymmetry": 0.51, "isotope": "79Br", "quadrupole_coupling_size_MHz": 5.87, "highest_NQR_line_MHz": 3.06}, "Cl": {"Vzz_1e21_V_per_m2": -0.27, "asymmetry": 0.65, "Vzz_axis": "at 54° to its shortest bond (to Cs)", "isotope": "35Cl", "quadrupole_coupling_size_MHz": 0.541, "highest_NQR_line_MHz": 0.289}}}, "structure": {"cell": {"a": 9.925, "c": 24.341}, "sites": [["Cs", "6c", 0, 0, 0.2543], ["Cs", "18h", 0.1626, 0.8374, 0.0772], ["H", "3a", 0, 0, 0], ["Br", "3b", 0, 0, 0.5], ["Br", "9d", 0.5, 0, 0.5], ["Cl", "9e", 0.5, 0, 0]], "relaxed_in": "r²SCAN+rVV10", "starting_structure": "a calculated one from the Alexandria database"}, "ground_state": {"method": "r²SCAN+rVV10", "program": "dft", "energy_above_hull_meV_per_atom": 45, "magnetic_order": "none"}, "notes_on_the_results": {"notes": ["By Löwdin's projections, Cl's p orbital along the axis of Vzz holds 1.84 electrons, and the two across it 1.83 each on average. These counts move charge from anions to cations, so they compare only between sites with like neighbours, and to about 0.03 electron. In our tests an imbalance of under 0.2 electron followed the gradient poorly."]}, "run_times": {"this_property": ["r²SCAN+rVV10 single point with electric field gradients (16 atoms, 4×4×4 k-mesh): 14 s on 4 vCPUs (AMD EPYC).", "r²SCAN+rVV10 single point (16 atoms, 4×4×4 k-mesh): 18 s on 4 vCPUs (AMD EPYC).", "Together these used 2.1 vCPU-minutes."]}}